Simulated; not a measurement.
{"formula": "AuRhS2", "space_group": "R-3m", "property": "phonon spectrum", "method": {"name": "harmonic phonons by finite displacements in r²SCAN", "program": "The DFT code for the forces and phonopy 4.13 for the interpolation, with our own scripts for the force constants and sums", "known_error": "In our tests of r²SCAN on insulators without moments, the highest optical frequency at Γ, without any longitudinal shift, was typically 1.3% from the measured one (91 crystals) and the entropy at 298 K 1.2% (62), with nine in ten within about 6 and 4%, but one soft polar mode was 30% too low."}, "notes": ["The force constants are from frozen waves at 8 distinct wavevectors, on a superlattice that is at least 14 Å across.", "The LO–TO splitting is from Born charges and ε∞ found by perturbation theory with r²SCAN.", "The sums over the modes are given whether or not the crystal survives to each temperature, and leave out anharmonicity and thermal expansion.", "An instability between the calculated wavevectors could be missed, as could a weak one to a uniform strain.", "The Debye temperature is that of a Debye spectrum with the same mean frequency, and can lie far from the usual one, which rests on the sound waves.", "The dispersion's lines are in the reciprocal axes of the conventional cell, and run from Γ up to the wave that doubles the primitive cell. A point with * is interpolated, which is least sure for the lowest branches, and can make a real mode imaginary. At ζ = 0 the longitudinal modes have their shift for that direction.", "Wavevectors q are in the reciprocal axes of the conventional cell.", "The values leave out spin–orbit coupling."], "values": {"has_imaginary_modes": false, "highest_frequency_cm-1": 440, "optical_frequencies_at_gamma_cm-1": [85, 85, 178, 300, 300, 384, 384, 411, 440], "frequencies_at_zone_boundary_cm-1": {"q = (0, 1/2, 1)": [22, 48, 104, 166, 200, 246, 291, 339, 341, 365, 404, 411], "q = (0, 0, 3/2)": [34, 34, 60, 60, 118, 153, 314, 314, 369, 369, 410, 432], "q = (1/2, 0, 1/2)": [40, 54, 106, 162, 186, 249, 307, 321, 344, 355, 400, 408]}, "dispersion_cm-1": {"(ζ, 0, 0)": {"ζ = 0": [0, 0, 0, 85, 86, 178, 300, 300, 384, 384, 411, 440], "ζ = 3/8*": [42, 50, 90, 150, 186, 228, 306, 314, 352, 359, 400, 421], "ζ = 3/4": [41, 56, 99, 104, 161, 178, 315, 324, 345, 363, 406, 429], "ζ = 9/8*": [40, 50, 77, 81, 106, 166, 312, 314, 368, 368, 410, 433], "ζ = 3/2": [22, 48, 104, 166, 200, 246, 291, 339, 341, 365, 404, 411]}, "(ζ, ζ, 0)": {"ζ = 0": [0, 0, 0, 85, 86, 178, 300, 300, 384, 384, 411, 440], "ζ = 1/6*": [42, 48, 68, 132, 180, 188, 302, 319, 355, 363, 403, 430], "ζ = 1/4": [42, 44, 96, 178, 187, 228, 297, 329, 347, 360, 394, 412], "ζ = 1/3*": [34, 45, 106, 192, 215, 217, 292, 339, 343, 368, 393, 395], "ζ = 1/2": [22, 48, 104, 166, 200, 246, 291, 339, 341, 365, 404, 411]}, "(0, 0, ζ)": {"ζ = 0": [0, 0, 0, 85, 85, 179, 300, 300, 384, 384, 412, 440], "ζ = 3/8*": [10, 10, 38, 82, 82, 177, 301, 301, 382, 382, 411, 439], "ζ = 3/4*": [20, 20, 74, 74, 74, 171, 306, 306, 377, 377, 411, 436], "ζ = 9/8*": [29, 29, 65, 65, 103, 161, 311, 311, 372, 372, 410, 433], "ζ = 3/2": [34, 34, 60, 60, 118, 153, 314, 314, 369, 369, 410, 432]}}, "density_of_states": {"bin_width_cm-1": 25, "percent_of_modes": [1, 13, 4, 4, 6, 2, 5, 9, 2, 4, 0, 3, 10, 9, 11, 4, 10, 3]}, "mean_frequency_cm-1": 239, "mean_frequency_by_element_cm-1": {"Au": 74, "Rh": 207, "S": 337}, "debye_temperature_of_the_mean_frequency_K": 458, "widest_gap_cm-1": 42, "branch_groups": [{"branches": 6, "range_cm-1": [0, 249], "kinetic_energy_percent": {"Au": 49, "Rh": 41, "S": 11}}, {"branches": 4, "range_cm-1": [291, 384], "kinetic_energy_percent": {"S": 86, "Rh": 13}}, {"branches": 2, "range_cm-1": [392, 440], "kinetic_energy_percent": {"S": 95}}], "zero_point_energy_meV_per_atom": 44.4, "vibrational_free_energy_meV_per_atom": {"50 K": 43, "100 K": 39, "200 K": 23, "298 K": -3, "600 K": -123, "1000 K": -341}, "vibrational_entropy_J_per_K_mol_atoms": {"50 K": 4.7, "100 K": 10.7, "200 K": 21.3, "298 K": 29.5, "600 K": 45.7, "1000 K": 58.1}, "isochoric_heat_capacity_J_per_K_mol_atoms": {"50 K": 6.2, "100 K": 11.6, "200 K": 18.9, "298 K": 21.8, "600 K": 24.1, "1000 K": 24.6}, "isochoric_specific_heat_at_298_K_J_per_g_K": 0.239, "mean_on_site_force_constant_N_per_m": {"Au": 115, "Rh": 301, "S": 227}, "rms_displacement_along_one_axis_at_298_K_Å": {"Au": 0.127, "Rh": 0.066, "S": 0.075}, "rms_displacement_along_one_axis_at_0_K_Å": {"Au": 0.04, "Rh": 0.031, "S": 0.043}, "rms_displacement_by_axis_at_298_K_Å": {"Au": {"c": 0.07, "perpendicular to c": 0.147}, "Rh": {"c": 0.066, "perpendicular to c": 0.066}, "S": {"c": 0.069, "perpendicular to c": 0.078}}}, "structure": {"cell": {"a": 3.548, "c": 20.897}, "sites": [["Au", "3a", 0, 0, 0], ["Rh", "3b", 0, 0, 0.5], ["S", "6c", 0, 0, 0.1099]], "relaxed_in": "r²SCAN", "starting_structure": "a calculated one from the Open Quantum Materials Database"}, "ground_state": {"method": "r²SCAN", "program": "dft", "energy_above_hull_meV_per_atom": 0, "magnetic_order": "none"}, "notes_on_the_results": {"notes": ["The optical frequencies at Γ are without the shift of the longitudinal modes, which takes none above the highest.", "The zone's boundary is listed only where a wave doubles the cell. The softest mode there has 97% of its kinetic energy on Au, and moves the atoms mostly perpendicular to c. Au moves furthest.", "The remaining notes are on the crystal's structure and ground state.", "At its size, the gap in r²SCAN is typically 20 to 40% too narrow, by our tests, and can be under half the real one."]}, "run_times": {"this_property": ["r²SCAN single point, 19 runs: from 8 s (4 atoms, 512 k-points) to 29 s (8 atoms, 256 k-points) on 4 vCPUs (AMD EPYC), summing to 6.9 min.", "r²SCAN single point, 15 runs (16 atoms, 128 k-points): 16 to 25 s each on 16 vCPUs (AMD EPYC), summing to 4.7 min.", "r²SCAN DFPT permittivity and Born charges with their ground state (4 atoms, 338 k-points, further k-points of its own for the field's response): 35 s on 4 vCPUs (AMD EPYC).", "phonopy, phonon spectrum and thermal properties from given force constants (4 atoms): 2 s on 4 vCPUs (AMD EPYC).", "phonopy, phonon density of states from given force constants (4 atoms): 2 s on 4 vCPUs (AMD EPYC).", "phonopy, phonon dispersion from given force constants (4 atoms): 1 s on 4 vCPUs (AMD EPYC).", "Together these used 1.8 vCPU-hours."]}}